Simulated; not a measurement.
{"formula": "InAlN2", "space_group": "Pna2_1", "property": "point defect", "of": {"defect": "Al vacancy"}, "method": {"name": "HSE06 supercell at one k-point, with the atoms held where r²SCAN left them after a search in PBEsol, and corrected for its size", "program": "VASP 6.6.1, with our DFT code for the band gap and the permittivities, and pydefect 0.10.1 for the correction", "known_error": "This sort of defect wasn't checked systematically, but donors' levels deeper than 0.1 eV were 0.3 eV from measured ones on average, and anion vacancies' 0.5 eV."}, "notes": ["Charges from +3 to −3 were calculated, in a supercell of 64 atoms whose images lie 10.3 Å apart. There, at one mean-value k-point, away from Γ, VASP relaxed 51 defect structures with PBEsol, and then, with r²SCAN, the best at each charge that the defect held. A relaxation stops, often at its first step in the second functional, once it is predicted to gain under 4 meV more in the first or 8 meV in the second, and that gain is counted. One that runs out of steps may have up to 50 meV left. The size correction (after Kumagai and Oba) uses a static permittivity of 9.7 to 11.2 by axis.", "The remaining notes are on the crystal's structure and ground state.", "The gap in r²SCAN is typically 20 to 30% too narrow, by our tests."], "caution": "Some of these results are doubtful; see the notes after them.", "values": {"host_band_gap_eV": 2.78, "stable_charges": [3, 2, 1, -1, -2, -3], "further_charges_may_be_stable": true, "transition_levels": [{"charges": "+3/+2", "above_valence_band_eV": 0.99, "below_conduction_band_eV": 1.79}, {"charges": "+2/+1", "above_valence_band_eV": 1.64, "below_conduction_band_eV": 1.14}, {"charges": "+1/-1", "above_valence_band_eV": 1.99, "below_conduction_band_eV": 0.79}, {"charges": "-1/-2", "above_valence_band_eV": 2.17, "below_conduction_band_eV": 0.61}, {"charges": "-2/-3", "above_valence_band_eV": null, "below_conduction_band_eV": null}]}, "structure": {"cell": {"a": 5.714, "b": 6.646, "c": 5.359}, "sites": [["In", "4a", 0.0908, 0.1235, 0], ["Al", "4a", 0.0761, 0.6256, 0.0028], ["N", "4a", 0.0596, 0.6032, 0.3545], ["N", "4a", 0.1042, 0.147, 0.4061]], "relaxed_in": "r²SCAN", "starting_structure": "a calculated one from the Materials Project"}, "ground_state": {"method": "r²SCAN", "program": "our DFT code", "energy_above_hull_meV_per_atom": 14, "magnetic_order": "none"}, "notes_on_the_results": {"notes": ["VASP then ran HSE06 on seven of the defect's structures and on the perfect cell, with the atoms held. Those are the states that were stable in r²SCAN or might become so, and the hybrid hasn't tested any other charge. The valence-band top is the perfect cell's highest level, moved by r²SCAN's step from its k-point to the true top, and the gap of 2.8 eV is HSE06's by our DFT code.", "A hybrid can put a charge's structures and spins in another order than r²SCAN does, and tends to favour bonds between anions. So any other one that r²SCAN had relaxed was to be repeated too, if by r²SCAN's differences of energy it would come within 0.2 eV of being stable in HSE06, or within 0.8 eV where it has more such bonds than r²SCAN's choice. That added two runs, at a charge of +1 and 0, but none of them changes the stable states.", "As the Fermi level rises through the gap, the defect's charge goes from +3 to +2, then +1, then −1, then −2, then −3. (+3/+2) lies 0.99 eV above the valence-band top and 1.79 eV below the conduction-band bottom. (+2/+1) lies 1.64 eV above the valence-band top and 1.14 eV below the conduction-band bottom. (+1/−1) lies 1.99 eV above the valence-band top and 0.79 eV below the conduction-band bottom. It takes more than one electron at once (negative U), and there the charge 0 lies 0.10 eV higher. (−1/−2) lies 2.17 eV above the valence-band top and 0.61 eV below the conduction-band bottom.", "At a charge of −3, its 4 nearest N (at first 1.90 Å away) move about 0.25 Å outwards. At a charge of −2, with one unpaired electron and 72% of the atoms' spin on one N, its 4 nearest N (at first 1.90 Å away) move about 0.25 Å outwards. At a charge of −1, with two unpaired electrons and 69% of the atoms' spin on two N, its 4 nearest N (at first 1.90 Å away) move by 0.1 to 0.3 Å outwards. At a charge of +1, one N atom nearby moves 2.1 Å, into the empty site, and then has 3 N at 1.51 to 1.56 Å. At a charge of +2, with one unpaired electron and 54% of the atoms' spin on one N, one N atom nearby moves 2.4 Å, into the empty site, and then has 3 N at 1.42 to 1.45 Å.", "At a charge of +3, HSE06 leaves a force of 1.4 eV/Å, net of any in the perfect cell, on an atom, so that state might gain up to some tenths of an eV by relaxing.", "At a charge of −1 or above, the vacancy's holes can bond the anions around it in many ways. So further starting structures brought those anions together, or moved one towards the empty site. The most promising new structures, if any, were also relaxed in r²SCAN, and count where it finds them clearly lower. A still lower one isn't ruled out. That near the conduction-band bottom, and at so high a charge, (−2/−3) may not lie in the gap at all, given the error of the correction for the cell's size.", "Each charge's spin was chosen at a k-point that splits degenerate levels, and in PBEsol unless another came close there, so a higher one may be the true one. At a charge of +1 and +2 it has in effect become N on Al's site beside a vacancy of N. No barrier to that change was calculated, so a plain vacancy may persist, with other levels. Only the nearest neighbours are listed, so longer bonds may be left out.", "The study in r²SCAN has these doubts, which the hybrid hasn't tested. With the Fermi level at the conduction-band bottom, In on Al's site and a distant vacancy of In together cost 0.8 eV less, so there this vacancy may turn into such a pair.", "HSE06 often makes so wide a gap too narrow, by a few tenths of an eV or, in the widest, by over 2 eV, so levels may lie further from one edge or both than is given, and one just inside the true gap may be missed.", "Separate calculations, on this crystal or similar ones, suggest that, at a charge of −2 or −3, the vacancy may have a lower structure than this search found, in which an atom of another element has left its own site for the empty one. So the values that this is estimated to change most aren't given, and others may be off by some tenths of an eV. The other values and notes are for the structures that were found, which may persist behind a barrier that wasn't calculated."]}, "run_times": {"this_property": ["Our DFT code, r²SCAN single point (16 atoms, 48 k-points): 12 s on 4 vCPUs (Intel Xeon 6975P-C).", "Our DFT code, HSE06 single point with band energies (16 atoms, 54 k-points, bands at 2 k-points): 54 s on 16 vCPUs (AMD EPYC).", "Our DFT code, r²SCAN single point with band energies (16 atoms, 108 k-points, bands at 4 k-points): 10 s on 4 vCPUs (AMD EPYC 9R45).", "Our DFT code, r²SCAN DFPT Γ-point phonons, permittivity and Born charges with their ground state (16 atoms, 72 k-points, further k-points of its own for the field's response): 5 s on one H100 GPU.", "pydefect, finite-size charge corrections, 64 runs: 2 to 3 s each on 4 vCPUs, summing to 2.5 min.", "Its runs, timed or not, include those on the perfect crystal, and the semilocal search for the defect's structures."]}}